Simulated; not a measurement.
{"formula": "C11H5F4NO", "space_group": "P-1", "property": "refractive index and optical absorption", "method": {"name": "r²SCAN+rVV10 by independent particles, moved to HSE06's gap, without excitons, local fields, phonons or spin–orbit coupling", "program": "dft", "known_error": "In our tests on three crystals of molecules or rare-gas atoms the refractive index was 6 to 9% too high, partly because their relaxed cells are denser than the measured ones."}, "notes": ["Local fields, which are strong in a molecule or a molecular ion, would lower the index most along its bonds, and can halve the birefringence, though they hardly changed a carbonate's.", "The onsets rest on HSE06's gap, which is too narrow in such crystals, and leave out excitons, which lower a real edge and so take back much of that error, or reverse it. In our two tests, that gap lay 0.3 and 0.4 eV above the measured edge of absorption.", "Coordinates of k are in the reciprocal axes of the conventional cell.", "The remaining notes are on the crystal's structure and ground state.", "In a crystal of molecules, the gap in r²SCAN+rVV10 was typically 35 to 45% narrower than by G₀W₀ in our tests."], "values": {"refractive_index_at_long_wavelengths": 1.85, "electronic_permittivity": 3.44, "refractive_index_at_589_nm": 1.94, "refractive_index_at_589_nm_by_polarisation": {"at 44° from c": 1.48, "at 47° from a": 1.99, "at 46° from c": 2.27}, "birefringence_at_long_wavelengths": 0.662, "birefringence_at_589_nm": 0.791, "abbe_number": 12, "onset_of_direct_absorption_at_1_per_μm_eV": 3.47, "onset_above_band_gap_eV": 0.02, "onset_of_direct_absorption_at_10_per_μm_eV": 3.52, "direct_absorption_at_589_nm_per_μm": 0, "efficiency_of_an_ideal_solar_cell_0.5_μm_thick_by_direct_absorption_percent": 1.4}, "structure": {"cell": {"a": 4.93, "b": 7.047, "c": 13.054, "alpha": 100.26, "beta": 96.89, "gamma": 99.53}, "sites": [["C", "2i", 0.0102, 0.2875, 0.0904], ["C", "2i", 0.0293, 0.1243, 0.1475], ["C", "2i", 0.0356, 0.8092, 0.2514], ["C", "2i", 0.0465, 0.6547, 0.3055], ["C", "2i", 0.1928, 0.191, 0.8249], ["C", "2i", 0.1965, 0.0364, 0.8749], ["C", "2i", 0.2555, 0.1287, 0.2219], ["C", "2i", 0.2631, 0.9727, 0.2756], ["C", "2i", 0.2714, 0.6546, 0.378], ["C", "2i", 0.4902, 0.9701, 0.3515], ["C", "2i", 0.4978, 0.8141, 0.4005], ["H", "2i", 0.2341, 0.5065, 0.0373], ["H", "2i", 0.373, 0.0371, 0.933], ["H", "2i", 0.3658, 0.3141, 0.8422], ["H", "2i", 0.4282, 0.2523, 0.2416], ["H", "2i", 0.4313, 0.3564, 0.0928], ["O", "2i", 0.2215, 0.686, 0.9478], ["N", "2i", 0.2474, 0.4033, 0.083], ["F", "2i", 0.1698, 0.4964, 0.7126], ["F", "2i", 0.2784, 0.5073, 0.428], ["F", "2i", 0.2832, 0.1901, 0.5301], ["F", "2i", 0.2947, 0.8787, 0.6242]], "relaxed_in": "r²SCAN+rVV10", "starting_structure": "a measured one from the Crystallography Open Database"}, "ground_state": {"method": "r²SCAN+rVV10", "program": "dft", "energy_above_hull_meV_per_atom": 285, "magnetic_order": "none"}, "notes_on_the_results": {"notes": ["Every transition is moved up by 0.71 eV, which makes the least direct gap 3.47 eV, as in HSE06. The band gap in HSE06 is 3.45 eV, and without phonons nothing is absorbed between the two.", "The transition across r²SCAN+rVV10's least direct gap, at the zone-boundary point k = (0, 0.5, 0), is weak: its Kane energy 2|p|²/m is 0.36 eV, as a mean over polarisations. The first transition at that point whose mean Kane energy is 1 eV or more lies 1.04 eV higher. But absorption is strong just above that gap, so the transition across the least direct gap doesn't describe the edge.", "Some polarisation reaches 1 per μm at 3.47 eV, and at 3.79 eV all of them do, a spread of 0.32 eV. The first polarisation lies at 36° from a and the last at 47° from c, 89° apart.", "Up to 10 eV, the mean ε₂, smoothed by 0.1 eV, has 5 peaks, of which the lowest in energy and the most prominent are 2.0 at 4.0 eV, 10 at 4.6 eV, 2.8 at 5.4 eV and 1.8 at 7.9 eV."]}, "run_times": {"this_property": ["HSE06 single point with band energies (44 atoms, 30 k-points, bands at 6 k-points): 33 s on 32 vCPUs (AMD EPYC).", "r²SCAN+rVV10 single point with independent-particle optics (44 atoms, 40 k-points, 194 bands, k·p interpolation between the k-points): 40 s on 16 vCPUs (AMD EPYC).", "r²SCAN+rVV10 single point with independent-particle optics (44 atoms, 40 k-points, 1 k-point for the optics, 62 empty bands): 27 s on 16 vCPUs (AMD EPYC).", "Together these used 35 vCPU-minutes."]}}